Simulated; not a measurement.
{"formula": "C12H14N2NiO8", "space_group": "P-1", "property": "effective masses", "method": {"name": "r²SCAN+rVV10 without spin–orbit coupling or phonons, as the bare bands' conductivity masses, averaged over each edge's carriers at 300 K", "program": "The DFT code and BoltzTraP2 26.3.1"}, "notes": ["A carrier's mass is the harmonic mean over directions.", "The distance to the next band is the least at one k-point, among the states within 0.1 eV of the edge.", "A density-of-states mass is that of one band with both spins which would hold as many carriers.", "The moments are held in their order, which a real crystal may have lost at 300 K. Another order, even of nearly the same energy, can halve or double a heavy mass.", "Values are capped at 50 mₑ. A heavier mass is only rough, and the interpolation's noise can make it far too light.", "Coordinates of k are in the reciprocal axes of the conventional cell.", "The remaining notes are on the crystal's structure and ground state.", "Without a U, the gap in r²SCAN+rVV10 of a compound with moments on an open d shell can be several times too narrow.", "r²SCAN+rVV10 can choose the wrong magnetic order, or give one to a crystal that really has none."], "caution": "Some of these results are doubtful; see the notes after them.", "values": {"electron_mass_mₑ": 5.2, "electron_masses_by_direction_mₑ": {"at 16° from c": 2.5, "at 17° from the normal to the bc plane": 6.5, "at 2° from the normal to the ac plane": 31}, "electron_density_of_states_mass_mₑ": 3.5, "effective_density_of_conduction_states_at_300_K_per_cm3": 1.7e+20, "conduction_bottom_at": "zone-boundary point k = (0, 0.5, 0)", "distance_to_the_next_conduction_band_of_its_spin_eV": 0.14, "distance_to_the_conduction_bottom_of_the_other_spin_eV": 0.02, "hole_mass_mₑ": 18, "hole_masses_by_direction_mₑ": {"at 10° from [01−1]": 10, "at 12° from [011]": 14, "normal to the bc plane": "over 50"}, "hole_density_of_states_mass_mₑ": 9.1, "effective_density_of_valence_states_at_300_K_per_cm3": 6.9e+20, "valence_top_at": "zone-boundary point k = (0.5, 0, −0.5)", "distance_to_the_next_valence_band_of_its_spin_eV": 0.0, "distance_to_the_valence_top_of_the_other_spin_eV": 0.27}, "structure": {"cell": {"a": 6.738, "b": 10.047, "c": 10.347, "alpha": 99.7, "beta": 105.24, "gamma": 96.8}, "sites": [["N", "2i", 0.2121, 0.1115, 0.2868], ["N", "2i", 0.2106, 0.2553, 0.0958], ["H", "2i", -0.004, 0.3524, 0.4864], ["H", "2i", -0.0227, 0.4984, 0.2039], ["H", "2i", 0.169, 0.5734, 0.3284], ["H", "2i", 0.2058, 0.8051, 0.7187], ["H", "2i", 0.2034, 0.1046, 0.4834], ["H", "2i", 0.2363, 0.6778, 0.7914], ["H", "2i", 0.2377, 0.3666, 0.5556], ["H", "2i", 0.2195, 0.4456, 0.0476], ["H", "2i", 0.2561, 0.8509, 0.0497], ["H", "2i", 0.2694, 0.7306, 0.2409], ["H", "2i", 0.2899, 0.9676, 0.9115], ["H", "2i", 0.3301, 0.1255, 0.7571], ["H", "2i", 0.41, 0.6399, 0.5773], ["H", "2i", 0.4735, 0.5254, 0.6647], ["Ni", "2i", 0.1673, 0.3095, 0.2825], ["C", "2i", 0.2168, 0.0458, 0.3889], ["C", "2i", 0.2303, 0.0431, 0.1673], ["C", "2i", 0.2363, 0.3407, 0.0141], ["C", "2i", 0.2378, 0.1246, 0.0629], ["C", "2i", 0.2379, 0.9082, 0.3777], ["C", "2i", 0.2412, 0.8379, 0.495], ["C", "2i", 0.2471, 0.9049, 0.1472], ["C", "2i", 0.2514, 0.8371, 0.2534], ["C", "2i", 0.2773, 0.0743, 0.9398], ["C", "2i", 0.2866, 0.2999, 0.8929], ["C", "2i", 0.3004, 0.1628, 0.8535], ["C", "2i", 0.3265, 0.4041, 0.8106], ["O", "2i", 0.1334, 0.3737, 0.4717], ["O", "2i", 0.1276, 0.5011, 0.2448], ["O", "2i", 0.1606, 0.7551, 0.784], ["O", "2i", 0.2252, 0.7074, 0.4688], ["O", "2i", 0.2548, 0.9079, 0.6096], ["O", "2i", 0.2832, 0.5211, 0.8458], ["O", "2i", 0.3997, 0.3682, 0.7123], ["O", "2i", 0.4768, 0.3878, 0.3573]], "relaxed_in": "r²SCAN+rVV10", "starting_structure": "a measured one from the Crystallography Open Database"}, "ground_state": {"method": "r²SCAN+rVV10", "program": "dft", "energy_above_hull_meV_per_atom": 133, "magnetic_order": "ferromagnetic", "kind_of_order_is_decided_in_this_method": false}, "notes_on_the_results": {"notes": ["Holes, whose edge lies at the zone-boundary point k = (0.5, 0, −0.5): 10.2 mₑ at 10° from [01−1], 14.5 at 12° from [011] and 630 normal to the bc plane, with a harmonic mean of 17.8. Their density-of-states mass, that of one band with both spins which would hold as many carriers as all their valleys do, is 9.09 mₑ. At the edge's own wavevector, the next band of its spin lies 0.03 eV lower. Among the states within 0.1 eV of the edge, that vertical distance falls to zero. The other spin's edge lies about 0.27 eV lower.", "The gap of these bands, 1.88 eV, is well under HSE06's, 3.42, but HSE06 can overstate the gaps of such compounds, so either may be the nearer.", "The remaining notes are on the crystal's structure and ground state.", "Its volume ends 7% smaller than in the measured structure from which it began. The calculation leaves out thermal and zero-point expansion.", "The magnetic order is undecided, since the lowest states are too close to rank with confidence."], "on_the_method": {"known_error": "We have no test on magnets or on crystals of molecules or on bands as narrow as its electrons' and holes', whose masses depend strongly on the functional, and whose real carriers often hop as small polarons."}}, "run_times": {"this_property": ["r²SCAN+rVV10 single point with band energies, 4 runs (74 atoms, 60 k-points, spin-polarised): from 1.9 min (bands at 50 k-points) to 7.0 min (bands at 320 k-points) on 16 vCPUs (Intel Xeon), summing to 17 min.", "BoltzTraP2, band interpolation and Boltzmann transport (74 atoms, 13 bands, 310 irreducible k-points): 7 s on 4 vCPUs (Intel Xeon).", "Together these used 4.5 vCPU-hours."]}}